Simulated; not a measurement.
{"material": "Fm-3m ScAs(100) on Im-3m Mo(100)", "family": "joints between two conductors", "design": {"substrate": "Mo", "film": "ScAs", "fit": 1}, "method": "One abrupt interface between two stoichiometric slabs in vacuum, at 0 K, with the film strained to the substrate. Indices are on the axes of each space group's standard setting. Each crystal was relaxed beforehand in r²SCAN+rVV10 in VASP. The learned potential PET-MAD ranked its faces and endings, and with D3 chose the arrangement, and but for magnetic metals and some other magnets set the film's thinning and inner displacements and each slab's far face, which DFT holds as they are. r²SCAN+rVV10 in our DFT code (PAW, 480 eV, dipole correction) relaxed up to 6 Å on each side of the interface, and the same atoms of each slab alone, for up to three pairs of endings. The values are those of the pair with the highest work of separation less the cost of its two cuts, which is the potential's less what the bare slabs gain in DFT.", "check_against_measurements": {"summary": "The works were compared with published values for 30 pairs. The 6 pairs of solid elements, whose values rest on estimated surface energies, were 0.27 J/m² off (root mean square), but the 24 of a metal on a carbide, nitride or boride, mostly measured as liquid drops and then raised by 28% (the median by which the solid metals' calculated surface energies exceed their liquids' measured surface tensions), were 1.3 J/m² too high on average, and their differences hardly beat predicting none (1.15 against 1.26 J/m²). The work functions of 41 faces, nearly all of elements, were 0.31 eV off, and 0.11 eV too low on average. Works between other compounds, and the distance, are unchecked. About a fifth of the library was added after this comparison: most of its magnets, ordered alloys and semimetals, every crystal of over 24 atoms, and those with Pr, Nd or a noble gas.", "properties": {"work of separation": {"bar": "missed, with an error in a change of 1.18 J/m², against a bar of 0.45 and 1.44 for predicting no change", "least_change_taken_as_resolved": "1.45 J/m²"}, "contact potential": {"bar": "missed, with an error in a change of 0.41 eV, against a bar of 0.30 and 0.82 for predicting no change", "least_change_taken_as_resolved": "0.45 eV"}}}, "warnings": ["Nothing tests how far the two crystals would react in time, or whether this interface could be grown. Other faces, endings or oxygen contents can give very different values."], "caution": "Some of these results are doubtful; see the notes after them.", "substrate": {"formula": "Mo", "space_group": "Im-3m", "lattice_lengths_A": [3.149, 3.149, 3.149], "face": "(100)", "cells_in_the_ending": 1, "outer_planes_before_relaxing": "Mo, Mo at 1.6 Å", "bare_work_function_eV": 4.03}, "film": {"formula": "ScAs", "space_group": "Fm-3m", "lattice_lengths_A": [5.47, 5.47, 5.47], "face": "(100)", "cells_in_the_ending": 1, "outer_planes_before_relaxing": "ScAs, ScAs at 2.7 Å", "on_the_relaxed_bare_face": "each element's outermost atom lies at a depth of 0.0 Å for As and 0.2 Å for Sc", "note": "The lattice lengths are the unstrained crystal's, and the bare levels the strained film's.", "bare_work_function_eV": 4.31}, "fit": "5 cells of ScAs(100) on 8 of Mo(100), with [031] along [01-1], in 79.3 Å² and 114 atoms; the film is strained by +3.0% and +3.0% in the plane and −1.1% along its normal", "values": {"work_of_separation_J_per_m2": 2.81, "shortest_distance_across_A": 2.52, "contact_potential_eV": 0.28}, "standard_errors": {}, "definitions": {"work_of_separation_J_per_m2": "The energy to part the interface into two relaxed slabs, with the film still strained.", "shortest_distance_across_A": "The shortest distance between an atom of the substrate and one of the film.", "contact_potential_eV": "The film's work function less the substrate's, on the bare faces that join."}, "search": ["the learned potential PET-MAD, with D3's dispersion, relaxed 32 placings, and has a work of separation of 2.91 J/m² for this one", "ScAs ends, before relaxing and in one cell of its face, in ScAs, ScAs at 2.7 Å"], "other_endings": [], "bonding": "shortest distance across 2.52 Å (As–Mo, the film's atom first); contacts within 1.17 times their covalent radii and 0.7 Å of both atoms' shortest: As–Mo 16.4 per nm² at 2.52–3.16 Å, Sc–Mo 16.4 per nm² at 2.74–3.47 Å", "structure": {"cell_A": [[6.298, 6.298, 0.0], [-6.298, 6.298, 0.0], [0.0, 0.0, 38.4]], "symbols": "Mo Mo Mo Mo Mo Mo Mo Mo Mo Mo Mo Mo Mo Mo Mo Mo Mo Mo Mo Mo Mo Mo Mo Mo Mo Mo Mo Mo Mo Mo Mo Mo Mo Mo Mo Mo Mo Mo Mo Mo Mo Mo Mo Mo Mo Mo Mo Mo Mo Mo Mo Mo Mo Mo Mo Mo Mo Mo Mo Mo Mo Mo Mo Mo Sc As Sc As Sc As Sc As Sc As Sc As Sc As Sc As Sc As Sc As Sc As Sc As Sc As Sc As Sc As Sc As Sc As Sc As Sc As Sc As Sc As Sc As Sc As Sc As Sc As", "substrate_atoms": 64, "positions_from_the_learned_potential_A": [[-1.56, 4.73, 7.25], [-3.15, 3.15, 8.6], [-1.57, 4.72, 10.26], [-3.15, 3.15, 11.79], [-1.58, 4.73, 13.4], [-3.14, 3.17, 14.95], [-1.58, 4.77, 16.56], [-2.97, 3.36, 18.11], [-1.56, 7.88, 7.25], [-3.15, 6.3, 8.6], [-1.57, 7.87, 10.26], [-3.15, 6.3, 11.79], [-1.58, 7.87, 13.4], [-3.17, 6.31, 14.95], [-1.58, 7.87, 16.55], [-3.37, 6.49, 18.11], [-4.71, 7.88, 7.25], [-6.29, 6.3, 8.6], [-4.72, 7.87, 10.26], [0.0, 0.0, 11.79], [1.57, 1.57, 13.4], [6.28, 6.28, 14.95], [1.52, 1.57, 16.56], [-0.19, 12.38, 18.11], [1.58, 4.73, 7.25], [0.0, 3.15, 8.6], [1.58, 4.72, 10.26], [0.0, 3.15, 11.79], [1.57, 4.72, 13.4], [0.0, 3.16, 14.91], [1.57, 4.72, 16.58], [-0.06, 3.15, 17.96], [1.58, 7.88, 7.25], [0.0, 6.3, 8.6], [1.58, 7.87, 10.26], [0.0, 6.3, 11.79], [1.58, 7.87, 13.4], [0.0, 6.3, 14.9], [1.62, 7.88, 16.55], [-0.01, 6.36, 17.96], [-4.71, 4.73, 7.25], [0.0, 9.45, 8.6], [-4.72, 4.72, 10.26], [-0.0, 9.45, 11.79], [-4.72, 4.73, 13.41], [0.01, 9.44, 14.95], [1.57, 11.02, 16.58], [0.21, 9.26, 18.11], [-1.56, 11.03, 7.25], [-3.15, 9.45, 8.6], [-1.57, 11.02, 10.26], [3.15, 3.15, 11.79], [-1.57, 11.02, 13.4], [3.14, 3.15, 14.91], [-1.57, 10.98, 16.55], [-3.14, 9.39, 17.96], [-1.56, 1.58, 7.25], [3.15, 6.3, 8.6], [-1.57, 1.58, 10.26], [3.15, 6.3, 11.79], [4.72, 7.87, 13.4], [3.14, 6.29, 14.9], [-1.58, 1.58, 16.55], [3.2, 6.31, 17.96], [-0.94, 9.76, 30.98], [0.32, 7.24, 31.15], [0.32, 7.24, 28.4], [-0.94, 9.76, 28.37], [-0.94, 9.76, 25.68], [0.32, 7.24, 25.68], [0.3, 7.23, 22.99], [-0.92, 9.8, 23.02], [-1.1, 9.96, 20.41], [0.16, 7.38, 20.26], [2.84, 8.5, 30.98], [4.1, 5.98, 31.15], [4.1, 5.98, 28.4], [2.84, 8.5, 28.37], [2.84, 8.5, 25.68], [4.1, 5.98, 25.68], [4.09, 6.0, 22.99], [2.8, 8.51, 23.02], [2.64, 8.35, 20.41], [4.23, 6.13, 20.25], [-2.2, 5.98, 30.98], [-0.94, 3.46, 31.15], [-0.94, 3.46, 28.4], [-2.2, 5.98, 28.37], [-2.2, 5.98, 25.68], [-0.94, 3.46, 25.68], [-0.93, 3.44, 22.99], [-2.22, 5.94, 23.01], [-2.05, 5.78, 20.4], [-1.09, 3.3, 20.26], [1.58, 4.72, 30.98], [-3.46, 8.5, 31.15], [-3.46, 8.5, 28.4], [1.58, 4.72, 28.37], [1.58, 4.72, 25.68], [-3.46, 8.5, 25.68], [-3.43, 8.51, 22.99], [1.58, 4.72, 22.91], [1.58, 4.73, 20.14], [-3.31, 8.36, 20.25], [0.32, 0.95, 30.98], [-4.72, 4.72, 31.15], [-4.72, 4.72, 28.4], [0.32, 0.94, 28.37], [0.32, 0.94, 25.68], [-4.72, 4.72, 25.68], [-4.72, 4.72, 23.03], [0.36, 0.93, 23.02], [0.51, 1.09, 20.41], [1.57, 11.02, 19.72]], "relaxed_positions_A": [[-1.56, 4.73, 7.25], [-3.15, 3.15, 8.6], [-1.57, 4.72, 10.26], [-3.15, 3.15, 11.79], [-1.58, 4.73, 13.42], [-3.13, 3.15, 14.93], [-1.57, 4.77, 16.55], [-2.98, 3.38, 18.09], [-1.56, 7.88, 7.25], [-3.15, 6.3, 8.6], [-1.57, 7.87, 10.26], [-3.15, 6.3, 11.79], [-1.57, 7.87, 13.41], [-3.15, 6.32, 14.93], [-1.57, 7.87, 16.53], [-3.38, 6.47, 18.09], [-4.71, 7.88, 7.25], [-6.29, 6.3, 8.6], [-4.72, 7.87, 10.26], [0.0, 0.0, 11.79], [1.57, 1.57, 13.42], [6.28, 6.29, 14.93], [1.53, 1.58, 16.55], [-0.17, 12.36, 18.09], [1.58, 4.73, 7.25], [0.0, 3.15, 8.6], [1.58, 4.72, 10.26], [0.0, 3.15, 11.79], [1.57, 4.72, 13.41], [0.0, 3.16, 14.89], [1.57, 4.72, 16.57], [-0.08, 3.13, 17.94], [1.58, 7.88, 7.25], [0.0, 6.3, 8.6], [1.58, 7.87, 10.26], [0.0, 6.3, 11.79], [1.58, 7.88, 13.42], [0.01, 6.29, 14.89], [1.62, 7.87, 16.55], [-0.02, 6.38, 17.94], [-4.71, 4.73, 7.25], [0.0, 9.45, 8.6], [-4.72, 4.72, 10.26], [0.0, 9.45, 11.79], [-4.72, 4.72, 13.43], [0.01, 9.43, 14.93], [1.57, 11.02, 16.58], [0.24, 9.28, 18.09], [-1.56, 11.03, 7.25], [-3.15, 9.45, 8.6], [-1.57, 11.02, 10.26], [3.15, 3.15, 11.79], [-1.57, 11.02, 13.42], [3.14, 3.15, 14.89], [-1.58, 10.97, 16.55], [-3.13, 9.36, 17.94], [-1.56, 1.58, 7.25], [3.15, 6.3, 8.6], [-1.57, 1.58, 10.26], [3.15, 6.3, 11.79], [4.72, 7.87, 13.41], [3.15, 6.29, 14.89], [-1.57, 1.57, 16.53], [3.23, 6.32, 17.94], [-0.95, 9.77, 30.98], [0.31, 7.24, 31.16], [0.32, 7.25, 28.4], [-0.95, 9.76, 28.37], [-0.94, 9.76, 25.69], [0.32, 7.24, 25.69], [0.3, 7.24, 22.99], [-0.93, 9.79, 23.01], [-1.12, 9.96, 20.38], [0.17, 7.41, 20.24], [2.83, 8.51, 30.98], [4.09, 5.98, 31.16], [4.09, 5.99, 28.4], [2.83, 8.5, 28.37], [2.83, 8.5, 25.69], [4.09, 5.98, 25.69], [4.09, 6.0, 22.99], [2.81, 8.52, 23.01], [2.64, 8.33, 20.38], [4.26, 6.13, 20.24], [-2.21, 5.99, 30.98], [-0.94, 3.47, 31.16], [-0.94, 3.47, 28.4], [-2.21, 5.98, 28.37], [-2.2, 5.98, 25.69], [-0.94, 3.46, 25.69], [-0.94, 3.45, 22.99], [-2.22, 5.95, 23.01], [-2.03, 5.79, 20.38], [-1.11, 3.32, 20.24], [1.57, 4.73, 30.98], [-3.46, 8.5, 31.16], [-3.46, 8.51, 28.4], [1.57, 4.72, 28.37], [1.57, 4.72, 25.69], [-3.46, 8.5, 25.69], [-3.45, 8.51, 22.99], [1.57, 4.72, 22.87], [1.57, 4.72, 20.04], [-3.32, 8.34, 20.24], [0.31, 0.95, 30.98], [-4.72, 4.73, 31.16], [-4.72, 4.73, 28.4], [0.31, 0.95, 28.37], [0.32, 0.94, 25.69], [-4.72, 4.72, 25.69], [-4.72, 4.72, 23.02], [0.34, 0.93, 23.01], [0.51, 1.12, 20.38], [1.57, 11.02, 19.74]], "largest_force_eV_per_A": 0.048}, "notes_on_the_results": {"warnings": ["ScAs has few states at its Fermi level, which its faces, strain or doping can therefore move, and it's calculated without spin–orbit coupling."]}, "run_times": ["structure search with the learned potential PET-MAD and D3 (114 atoms): 200 s on 16 vCPUs (AMD EPYC).", "r²SCAN+rVV10 relaxation of a slab in our DFT code, 3 runs (50 to 114 atoms): 20 to 301 s each on 16 vCPUs (AMD EPYC, Intel Xeon).", "r²SCAN+rVV10 single point of a slab in our DFT code (114 atoms): 358 s on 60 vCPUs (Intel Xeon).", "r²SCAN+rVV10 single point of a slab in our DFT code, 2 runs (50 to 64 atoms): 72 to 147 s each on 16 vCPUs (AMD EPYC)."]}